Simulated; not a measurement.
{"formula": "Sc6FeTe2", "space_group": "P-62m", "property": "relaxed structure and formation energy", "method": {"name": "r²SCAN", "program": "dft", "known_error": "On magnetic metals in our tests, it missed measured formation enthalpies by 0.08 eV per atom and volumes by 2% on average. Its competing phases and elements may have used any of our builds. Put on one zero, their energies agreed within 0.13 meV per atom in nine of ten, but about one magnetic run in fifty ended in another state."}, "notes": ["A learned potential took the relaxation's first steps, and DFT finished it. No distortion of lower symmetry was looked for, except any that an order of spins or orbitals brings, so the crystal may be unstable against one.", "The values with spin–orbit coupling rest on a further run, with no atom moved and the spins started along c. All the others leave it out.", "The hull is built from a list of measured and predicted phases of these elements, in the same method. Most of those were relaxed by a learned potential and then loosely by DFT, which in a few left the potential's cell as it was.", "In our tests the cohesive energies of 22 transition metals missed by 0.4 eV per atom on average, and a compound carries its elements' errors in proportion.", "The states at the Fermi level are averaged over about 0.1 eV.", "A label such as Sc1 counts that element's sites, in the structure's order.", "Our list of phases has no other structure of this formula, so none was compared.", "r²SCAN can give a metal moments that are too large, or that the real one lacks, and can choose the wrong order."], "structure": {"cell": {"a": 7.711, "c": 3.852}, "sites": [["Sc", "3f", 0.3905, 0, 0], ["Sc", "3g", 0.7645, 0, 0.5], ["Fe", "1a", 0, 0, 0], ["Te", "2d", "1/3", "2/3", 0.5]], "relaxed_in": "r²SCAN", "before_relaxation": {"source": "a calculated one from the Materials Project", "space_group": "P-62m", "cell": {"a": 7.732, "c": 3.848}, "sites": [["Sc", "3f", 0.39, 0, 0], ["Sc", "3g", 0.7637, 0, 0.5], ["Fe", "1a", 0, 0, 0], ["Te", "2d", "1/3", "2/3", 0.5]]}}, "values": {"formation_energy_eV_per_atom": -0.653, "energy_above_hull_meV_per_atom": 0, "cohesive_energy_eV_per_atom": 4.36, "band_gap_eV": 0.0, "states_at_fermi_level_per_eV_per_atom": 0.85, "unenhanced_sommerfeld_coefficient_mJ_per_K2_per_mol_of_atoms": 1.99, "density_g_per_cm3": 4.86, "volume_Å3_per_atom": 22.04, "magnetic_order": "ferromagnetic", "kind_of_order_is_decided_in_this_method": true, "net_moment_μB_per_formula_unit": 2.16, "formation_energy_with_spin_orbit_eV_per_atom": -0.648, "band_gap_with_spin_orbit_eV": 0.0, "states_at_fermi_level_with_spin_orbit_per_eV_per_atom": 0.84, "dimensions_of_bonding": 3, "is_polar": false, "nearest_neighbours_Å": {"Sc–Fe": 2.65, "Sc–Te": 3.02}, "neighbours": {"Sc1": "1 Fe at 3.01 Å, 4 Te at 3.06 Å and 6 Sc (4 at 3.26 and 2 at 3.47 Å)", "Sc2": "2 Fe at 2.65 Å (93° apart), 2 Te at 3.02 Å and 8 Sc (2 at 3.15, 4 at 3.26 and 2 at 3.47 Å)", "Fe": "9 Sc (6 at 2.65 and 3 at 3.01 Å) [tricapped trigonal prism]", "Te": "9 Sc (3 at 3.02 and 6 at 3.06 Å)"}, "shortest_distances_of_other_pairs_Å": {"Fe–Fe": 3.85}, "lowest_mixture_of_other_formulas": [{"formula": "Sc8Te3", "space_group": "C2/m", "share_of_atoms": 0.815, "formation_energy_eV_per_atom": -0.761, "structure_is_from": "the Materials Project"}, {"formula": "ScFe2", "space_group": "Fd-3m", "share_of_atoms": 0.167, "formation_energy_eV_per_atom": -0.164, "structure_is_from": "the Materials Project"}, {"formula": "Sc", "share_of_atoms": 0.018}], "energy_above_that_mixture_meV_per_atom": -5}, "measured": ["The measured superconducting critical temperature is 4.7 K, by resistivity, magnetisation and heat capacity, on a polycrystal (Shinoda et al., arXiv:2304.01444, 2023).", "The measured Sommerfeld coefficient is 73 mJ/K² per mole of formula units, from 1.9 to 3.5 K, from the heat capacity, on a polycrystal (Shinoda et al., arXiv:2304.01444, 2023).", "Measured: Sommerfeld coefficient 8.11 mJ/(K² mol of atoms) (from 1.9 to 3.5 K, from the heat capacity, on a polycrystal)."], "notes_on_the_results": {"notes": ["Through its 4 Te, Sc1 shares edges with 8 Sc, and corners with 16 Sc (Sc–Te–Sc 65 to 141°). Through its 2 Te, Sc2 shares edges with 2 Sc, and corners with 12 Sc (Sc–Te–Sc 65 to 141°). That count leaves out Fe.", "The formation energy is relative to hcp Sc (ferromagnetic in r²SCAN, unlike the real metal; the moments lower that metal by about 40 meV per Sc atom), ferromagnetic bcc Fe and trigonal Te.", "The relaxed crystal is itself among the listed phases, one from the Materials Project, and the Materials Project or the COD lists a sample in its space group."]}, "run_times": {"relaxation_and_ground_state": ["r²SCAN single point, 9 runs (9 atoms): from 10 s (54 k-points, spin-polarised) to 73 s (637 k-points, spin-polarised) on 4 vCPUs (AMD EPYC), summing to 5.7 min.", "r²SCAN single point, 9 runs (spin-polarised): from 15 s (18 atoms, 5×5×5 k-mesh, light settings) to 3.5 min (36 atoms, 120 k-points, light settings) on 16 vCPUs, summing to 9.8 min.", "r²SCAN relaxation, 2 runs (spin-polarised): 23 s (9 atoms, 250 k-points, 6 steps) and 90 s (18 atoms, 312 k-points, 4 steps) on 16 vCPUs (AMD EPYC).", "r²SCAN single point with band energies (9 atoms, 624 k-points, bands at 128 k-points, spin-polarised): 23 s on 16 vCPUs (AMD EPYC).", "r²SCAN single point with density of states (9 atoms, 128 k-points, 1,024-point k-mesh for the density of states, spin-polarised): 19 s on 16 vCPUs (AMD EPYC).", "r²SCAN+SOC single point with density of states (9 atoms, 128 k-points, 1,024-point k-mesh for the density of states): 2.1 min on 16 vCPUs (AMD EPYC).", "Together these used 4.2 vCPU-hours."]}}